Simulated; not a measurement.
{"formula": "Ba2CrTaO6", "space_group": "P6_3/mmc", "property": "effective masses", "method": {"name": "r²SCAN+U without spin–orbit coupling or phonons, as the bare bands' conductivity masses, averaged over each edge's carriers at 300 K", "program": "The DFT code and BoltzTraP2 26.3.1"}, "notes": ["A carrier's mass is the harmonic mean over directions.", "The distance to the next band is the least at one k-point, among the states within 0.1 eV of the edge.", "The masses are averaged over magnetic domains.", "Spin–orbit coupling on its heavy atoms can change the masses markedly.", "The moments are held in their order, which a real crystal may have lost at 300 K. Another order, even of nearly the same energy, can halve or double a heavy mass.", "Values are capped at 50 mₑ. A heavier mass is only rough, and the interpolation's noise can make it far too light.", "These masses can depend strongly on the U, and with the same U two codes differed by a quarter in one of our tests. Real carriers in such a crystal may hop as small polarons, which are left out.", "The remaining notes are on the crystal's structure and ground state.", "In our tests on oxides, the gap in r²SCAN with a U missed measured ones by 0.5 eV on average, and was about as often too wide as too narrow.", "r²SCAN+U can choose the wrong magnetic order, or give one to a crystal that really has none."], "caution": "Some of these results are doubtful; see the notes after them.", "structure": {"cell": {"a": 5.749, "c": 18.85}, "sites": [["Ba", "2a", 0, 0, 0], ["Ba", "2c", "1/3", "2/3", 0.25], ["Ba", "4f", "1/3", "2/3", 0.6416], ["Cr", "4e", 0, 0, 0.1829], ["Ta", "4f", "1/3", "2/3", 0.064], ["O", "6g", 0.5, 0, 0], ["O", "6h", 0.8496, 0.6992, 0.25], ["O", "12k", 0.1699, 0.3398, 0.1209]], "relaxed_in": "r²SCAN+U (U = 1 eV on Cr)", "starting_structure": "a calculated one from the Materials Project"}, "values": {"electron_mass_mₑ": 1.4, "electron_masses_by_direction_mₑ": {"in the ab plane": 0.93, "along c": "over 50"}, "electron_density_of_states_mass_mₑ": 4.0, "effective_density_of_conduction_states_at_300_K_per_cm3": 2e+20, "distance_to_the_next_conduction_band_of_its_spin_eV": 0.0, "hole_mass_mₑ": 7.8, "hole_masses_by_direction_mₑ": {"in the ab plane": 5.5, "along c": "over 50"}, "hole_density_of_states_mass_mₑ": 14, "effective_density_of_valence_states_at_300_K_per_cm3": 1.4e+21, "distance_to_the_next_valence_band_of_its_spin_eV": 0.0}, "ground_state": {"method": "r²SCAN+U", "program": "dft", "energy_above_hull_meV_per_atom": 0, "magnetic_order": "antiferromagnetic"}, "notes_on_the_results": {"notes": ["Electrons: 0.93 mₑ in the ab plane and 220 along c, with a harmonic mean of 1.39. Their density-of-states mass, with all bands and valleys, is 4.01 mₑ. At the edge's own wavevector, the next band of its spin lies 0.01 eV higher. Among the states within 0.1 eV of the edge, that vertical distance falls to zero.", "Holes: 5.51 mₑ in the ab plane and 53 along c, with a harmonic mean of 7.85. Their density-of-states mass, with all bands and valleys, is 14.4 mₑ. Two bands of one spin meet at the edge.", "The magnetic cell is twice as large as the crystal's primitive cell. That folds the bands, so the next band can be the same one, brought from another wavevector."], "on_the_method": {"known_error": "We have no test on magnets or on bands as narrow as its holes', whose masses depend strongly on the functional and the U, and whose real carriers often hop as small polarons."}}, "run_times": {"this_property": ["r²SCAN+U single point with band energies, 11 runs (80 atoms, 48 k-points, spin-polarised): from 56 s (bands at 1 k-point) to 6.5 min (bands at 104 k-points) on 16 vCPUs (AMD EPYC), summing to 53 min.", "BoltzTraP2, band interpolation and Boltzmann transport (80 atoms, 40 bands, 347 irreducible k-points): 7 s on 4 vCPUs (AMD EPYC).", "Together these used 14 vCPU-hours."]}}